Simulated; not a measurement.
{"formula": "CoSbS", "space_group": "Pmn2_1", "property": "Seebeck coefficient against doping and temperature", "of": {"carriers": "electrons"}, "method": {"name": "Boltzmann equation at a constant relaxation time, on HSE06's bands with spin–orbit coupling, as our own script fitted them to its levels and r²SCAN's", "program": "The DFT code and BoltzTraP2 26.3.1", "known_error": "In our tests on five undoped semimetals at 300 K, it had the wrong sign in two, and missed the measured coefficients by 8 to 79 μV/K, while it gave another, Fe₂VAl, a false gap of about 1 eV. In later tests with the DFT code on ScAs and WSi₂, whose bands overlap by over 1 eV, it had the right signs, and missed their small coefficients by up to 7 μV/K. In our tests on 16 doped crystals with gaps under 1 eV in r²SCAN, it missed 66 measured coefficients by 20 μV/K in the median, and nine in ten by under 70."}, "notes": ["BoltzTraP2 interpolated the bands from 419 k-points that symmetry leaves distinct, and misses further points near the edges by about 2 meV.", "The undoped values hang on the gap, and the coefficient above all on the assumption that electrons and holes have the same relaxation time. At 300 K they hold only for a perfect crystal, since a real one's defects can outnumber so few carriers. At 300 K the coefficient can be tens of μV/K off, since the sums count no state over 18 kT from the Fermi level.", "Each mass is that of one parabolic band with as many electrons and the same conductivity or Seebeck coefficient. Those are of the electrons alone, and count the undoped crystal's own among them.", "The values without an axis are for grains of all orientations side by side.", "While one sign of carrier conducts, the coefficient depends on how the relaxation time changes with energy, and not on its length. The second set of values has scattering in proportion to the density of states, which in doped crystals missed measurements by more, nearly always falling short, and sometimes had the wrong sign.", "Doping only moves the Fermi level in the static crystal's bands, which is crude at 10²¹ per cm³. Phonon drag and polarons are left out, and whether the crystal can be so doped or so heated isn't calculated.", "The remaining notes are on the crystal's structure and ground state.", "A real form can lie above another if it is made at high pressure or temperature. DFT can also misrank two forms, as r²SCAN puts rutile above anatase, and hcp Co above bcc."], "caution": "Some of these results are doubtful; see the notes after them.", "values": {"net_doping_per_cm3": [1e+18, 1e+19, 1e+20, 1e+21], "seebeck_coefficient_microvolt_per_K": {"300 K": [-506, -312, -150, -72], "600 K": [-506, -451, -269, -142], "900 K": [63, -341, -355, -198]}, "seebeck_coefficient_with_scattering_by_density_of_states_microvolt_per_K": {"300 K": [-419, -228, -77, 0], "600 K": [-303, -336, -159, -38], "900 K": [266, -61, -220, -83]}, "seebeck_coefficient_by_axis_microvolt_per_K": {"a": {"300 K": [-508, -314, -150, -64], "600 K": [-410, -446, -265, -142], "900 K": [224, -216, -354, -204]}, "b": {"300 K": [-508, -314, -148, -76], "600 K": [-564, -449, -266, -143], "900 K": [-155, -434, -354, -196]}, "c": {"300 K": [-500, -307, -151, -77], "600 K": [-548, -458, -277, -142], "900 K": [-22, -388, -357, -193]}}, "conductivity_over_relaxation_time_1e18_per_ohm_m_s": {"300 K": [0.032, 0.32, 3.0, 27], "600 K": [0.033, 0.29, 2.8, 25], "900 K": [0.27, 0.35, 2.6, 24]}, "conductivity_over_relaxation_time_by_axis_1e18_per_ohm_m_s": {"a": {"300 K": [0.031, 0.31, 2.9, 24], "600 K": [0.034, 0.27, 2.6, 23], "900 K": [0.39, 0.38, 2.4, 22]}, "b": {"300 K": [0.035, 0.35, 3.3, 28], "600 K": [0.035, 0.31, 3.0, 26], "900 K": [0.2, 0.34, 2.7, 25]}, "c": {"300 K": [0.03, 0.3, 2.7, 28], "600 K": [0.031, 0.27, 2.7, 26], "900 K": [0.22, 0.33, 2.5, 24]}}, "undoped_seebeck_coefficient_microvolt_per_K": {"300 K": 332, "600 K": 188, "900 K": 124}, "undoped_seebeck_coefficient_with_scattering_by_density_of_states_microvolt_per_K": {"300 K": 539, "600 K": 359, "900 K": 291}, "undoped_seebeck_coefficient_by_axis_microvolt_per_K": {"a": {"300 K": 601, "600 K": 362, "900 K": 268}, "b": {"300 K": 48, "600 K": -30, "900 K": -92}, "c": {"300 K": 146, "600 K": 77, "900 K": 44}}, "undoped_conductivity_over_relaxation_time_1e18_per_ohm_m_s": {"300 K": 2.2e-05, "600 K": 0.021, "900 K": 0.28}, "undoped_conductivity_over_relaxation_time_by_axis_1e18_per_ohm_m_s": {"a": {"300 K": 3.1e-05, "600 K": 0.03, "900 K": 0.42}, "b": {"300 K": 1.8e-05, "600 K": 0.016, "900 K": 0.2}, "c": {"300 K": 1.7e-05, "600 K": 0.016, "900 K": 0.23}}, "undoped_carriers_of_each_sign_per_cm3": {"300 K": 240000000000000.0, "600 K": 2.4e+17, "900 K": 3.6e+18}, "fermi_level_above_the_conduction_band_bottom_eV": {"300 K": [-0.08, -0.02, 0.06, 0.23], "600 K": [-0.23, -0.11, 0.02, 0.2], "900 K": [-0.31, -0.24, -0.06, 0.16]}, "conductivity_mass_in_electron_masses": {"300 K": [0.88, 0.88, 0.94, 1.1], "600 K": [0.99, 0.99, 1.0, 1.1], "900 K": [1.1, 1.1, 1.1, 1.2]}, "seebeck_mass_in_electron_masses": {"300 K": [1.1, 1.1, 1.3, 2.5], "600 K": [1.7, 1.7, 1.8, 2.8], "900 K": [2.4, 2.4, 2.5, 3.1]}, "highest_power_factor_over_relaxation_time_1e10_W_per_m_K2_s": {"300 K": 14, "600 K": 51, "900 K": 92}, "doping_at_that_power_factor_per_cm3": {"300 K": 1e+21, "600 K": 1e+21, "900 K": 1e+21}, "seebeck_coefficient_at_that_power_factor_microvolt_per_K": {"300 K": -72, "600 K": -142, "900 K": -198}, "with_a_coefficient_of_at_least_100_microvolt_per_K": {"highest_power_factor_over_relaxation_time_1e10_W_per_m_K2_s": {"300 K": 9.3}, "doping_at_that_power_factor_per_cm3": {"300 K": 3e+20}, "seebeck_coefficient_at_that_power_factor_microvolt_per_K": {"300 K": -101}}, "gap_of_these_bands_eV": 0.58}, "structure": {"cell": {"a": 3.624, "b": 4.844, "c": 5.817}, "sites": [["Co", "2a", 0, 0.2199, 0], ["Sb", "2a", 0, 0.4638, 0.3736], ["S", "2a", 0, 0.0433, 0.6351]], "relaxed_in": "r²SCAN", "starting_structure": "a measured one from the Crystallography Open Database"}, "ground_state": {"method": "r²SCAN", "program": "dft", "energy_above_hull_meV_per_atom": 10, "magnetic_order": "none"}, "notes_on_the_results": {"notes": ["The bands are r²SCAN's, corrected by a fit to HSE06's own levels at 92 k-points. Near the edges the fit misses a point that is left out of it by about 12 meV, on average.", "The bands have a gap of 0.58 eV, against an overlap of 0.05 eV in r²SCAN with spin–orbit coupling. HSE06 was made self-consistent on a thin k-mesh, which can widen a narrow gap by about 0.05 eV.", "Within 0.3 eV of their bottom, the conduction bands have minima at the zone-boundary point k = (0.5, 0, 0.5) (one valley), at the zone-boundary point k = (0.5, 0, 0.5) (one valley, 0.04 eV higher), at a point near k = (0.21, 0.5, 0) (2 valleys, 0.19 eV higher), at Γ (one valley, 0.29 eV higher) and further off at other points. Here k is in the reciprocal axes of the conventional cell. Valleys with a barrier of under 15 meV between them count as one.", "If the real crystal has a gap, even HSE06 may leave it too narrow or closed, since the structure was relaxed without one, which can move the bonds that set it.", "The undoped crystal's own electrons and holes change the coefficient by 10 μV/K or more up to 10¹⁸ per cm³ at 600 K and up to 10¹⁹ at 900 K, and the second set's often at heavier doping and lower temperature too. Those values, of which some even have their sign reversed, hang on the gap, and on giving electrons and holes the same relaxation time.", "The highest power factor is sought among the dopings of 10¹⁷ to 10²¹ per cm³ that give the coefficient the carriers' own sign, and leave the Fermi level within 0.5 eV of the gap. At 300, 600 and 900 K it is still rising at one of those limits. At 300 K its coefficient is under 100 μV/K in size, so the carriers' own conduction of heat would leave a poor thermoelectric.", "The remaining notes are on the crystal's structure and ground state.", "The crystal lies 10 meV per atom above another structure of this formula, a measured one (COD 9004094) in space group Pbca.", "The ground state's bands, in r²SCAN, touch or overlap only slightly, and that functional can close a real gap."]}, "run_times": {"this_property": ["r²SCAN+SOC single point with band energies, 8 runs (6 atoms, 480 k-points): from 13 s (bands at 16 k-points) to 28 s (bands at 163 k-points) on 16 vCPUs, summing to 2.8 min.", "Gaussian-process model of a hybrid's correction to the bands, 5 runs: 2 to 3 s each on 4 vCPUs (AMD EPYC), summing to 11 s.", "HSE06+SOC single point with band energies, 4 runs (6 atoms, 54 k-points, light settings): from 53 s (bands at 22 k-points) to 75 s (bands at 18 k-points) on 16 vCPUs (AMD EPYC), summing to 4.3 min.", "BoltzTraP2, band interpolation and Boltzmann transport (6 atoms, 16 bands, 419 irreducible k-points): 38 s on 4 vCPUs (AMD EPYC).", "BoltzTraP2, band interpolation and search for valleys (6 atoms, 16 bands, 419 irreducible k-points): 30 s on 4 vCPUs (AMD EPYC).", "Together these used 2.0 vCPU-hours."]}}